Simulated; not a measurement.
{"formula": "Y6Si2PSe3", "space_group": "C2/m", "property": "relaxed structure and formation energy", "method": {"name": "r²SCAN", "program": "dft", "known_error": "On compounds other than oxides and halides in our tests, it missed measured formation enthalpies by 0.06 eV per atom and volumes by 1.6% on average. Its competing phases and elements may have used any of our builds. Put on one zero, their energies agreed within 0.13 meV per atom in nine of ten, but about one magnetic run in fifty ended in another state."}, "notes": ["A learned potential took the relaxation's first steps, and DFT finished it. No distortion of lower symmetry was looked for, except any that an order of spins or orbitals brings, so the crystal may be unstable against one.", "The hull is built from a list of measured and predicted phases of these elements, in the same method. Most of those were relaxed by a learned potential and then loosely by DFT, which in a few left the potential's cell as it was.", "In our tests the cohesive energies of 22 transition metals missed by 0.4 eV per atom on average, and a compound carries its elements' errors in proportion.", "The states at the Fermi level are averaged over about 0.1 eV.", "A label such as Y1 counts that element's sites, in the structure's order.", "The formation energy is relative to hcp Y (ferromagnetic in r²SCAN, unlike the real metal; the moments lower that metal by about 40 meV per Y atom), diamond Si, black P (measured enthalpies usually start from red P or else from white P, which lies higher) and trigonal Se.", "Our list of phases has no other structure of this formula, so none was compared."], "values": {"formation_energy_eV_per_atom": -1.708, "energy_above_hull_meV_per_atom": 3, "cohesive_energy_eV_per_atom": 5.46, "band_gap_eV": 0.0, "states_at_fermi_level_per_eV_per_atom": 0.18, "unenhanced_sommerfeld_coefficient_mJ_per_K2_per_mol_of_atoms": 0.42, "density_g_per_cm3": 4.86, "volume_Å3_per_atom": 24.42, "magnetic_order": "none", "dimensions_of_bonding": 3, "is_polar": false, "nearest_neighbours_Å": {"Y–Si": 2.81, "Y–P": 2.83, "Y–Se": 2.96}, "neighbours": {"Y1": "2 Si at 2.83 Å, 1 P at 2.83 Å and 3 Se (2 at 2.96 and 1 at 3.00 Å)", "Y2": "3 Si (2 at 2.85 and 1 at 2.86 Å) and 3 Se (1 at 2.96 and 2 at 2.97 Å)", "Y3": "1 Si at 2.81 Å, 2 P at 2.83 Å and 3 Se (1 at 2.97 and 2 at 2.98 Å)", "Si": "6 Y at 2.81 to 2.86 Å [octahedron]", "P": "6 Y at 2.83 Å [PY₆ octahedron]", "Se1 and Se2": "6 Y at 2.96 to 3.00 Å [SeY₆ octahedron, angles 87 to 93°]"}, "shortest_distances_of_other_pairs_Å": {"Y–Y": 3.91}, "lowest_mixture_of_other_formulas": [{"formula": "Y3SiSe2", "space_group": "Immm", "share_of_atoms": 0.625, "formation_energy_eV_per_atom": -1.754, "structure_is_by_analogy": true}, {"formula": "Y3P2Se", "space_group": "P-3m1", "share_of_atoms": 0.25, "formation_energy_eV_per_atom": -2.01, "structure_is_from": "OQMD"}, {"formula": "YSi", "space_group": "Cmcm", "share_of_atoms": 0.125, "formation_energy_eV_per_atom": -0.9, "structure_is_from": "the Materials Project"}], "energy_above_that_mixture_meV_per_atom": 3}, "structure": {"cell": {"a": 17.941, "b": 4.086, "c": 8.233, "beta": 103.8}, "sites": [["Y", "4i", 0.1627, 0, 0.0922], ["Y", "4i", 0.1697, 0, 0.5752], ["Y", "4i", 0.4951, 0, 0.7602], ["Si", "4i", 0.3338, 0, 0.668], ["P", "2a", 0, 0, 0], ["Se", "2c", 0, 0, 0.5], ["Se", "4i", 0.3346, 0, 0.1657]], "relaxed_in": "r²SCAN", "before_relaxation": {"source": "a calculated one from the Alexandria database", "space_group": "C2/m", "cell": {"a": 17.929, "b": 4.089, "c": 8.245, "beta": 103.81}, "sites": [["Y", "4i", 0.1625, 0, 0.0921], ["Y", "4i", 0.1693, 0, 0.5752], ["Y", "4i", 0.4955, 0, 0.7608], ["Si", "4i", 0.3336, 0, 0.6676], ["P", "2a", 0, 0, 0], ["Se", "2c", 0, 0, 0.5], ["Se", "4i", 0.3344, 0, 0.1657]]}}, "notes_on_the_results": {"notes": ["Through its 1 P and 3 Se, Y1 shares edges with 5 Y, and corners with 10 Y (Y–P/Se–Y 87 to 180°). Through its 3 Se, Y2 shares edges with 3 Y, and corners with 9 Y (Y–Se–Y 87 to 180°). Through its 2 P and 3 Se, Y3 shares edges with 8 Y, and corners with 9 Y (Y–P/Se–Y 87 to 180°). That count leaves out Si.", "No lower state came from starting with parallel spins."]}, "run_times": {"relaxation_and_ground_state": ["The learned potential PET-MAD, first guess at the structure, which DFT may not use (12 atoms): 12 s on 4 vCPUs (AMD EPYC).", "r²SCAN single point, 2 runs (12 atoms): 13 s (135 k-points, light settings) and 18 s (36 k-points, spin-polarised) on 4 vCPUs (AMD EPYC).", "r²SCAN single point, 3 runs (12 atoms): from 8 s (135 k-points, spin-polarised, light settings) to 12 s (288 k-points) on 16 vCPUs (AMD EPYC), summing to 30 s.", "r²SCAN relaxation (12 atoms, 135 k-points, 5 steps): 12 s on 16 vCPUs (AMD EPYC).", "r²SCAN single point with band energies (12 atoms, 160 k-points, bands at 225 k-points): 20 s on 16 vCPUs (AMD EPYC).", "Together these used 19 vCPU-minutes."]}}